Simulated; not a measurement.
{"formula": "RbCl", "space_group": "Fm-3m", "property": "sound speeds, the Debye temperature, and rough estimates of the thermal conductivity", "method": {"name": "Christoffel's equation for sound, starting from the crystal as relaxed in PBE", "program": "dft", "run_in": "PBE", "by_quantity": ["Debye temperature, longitudinal speed of sound, transverse speed of sound: PBE, from the elastic constants"], "in_general": "The elastic constants, from strained cells in the ground state's own method, give the speeds and the Debye temperature. Cahill's model gives the conductivity of a glass, and Slack's formula a rough one for the crystal, with no scattering calculated and the anharmonicity guessed from Poisson's ratio. In our test on 51 measured crystals, with r²SCAN's elastic constants, Slack's was typically off by a factor of 2.6, either way. The ground state's own program gives the stresses. Our own scripts fit the elastic constants to them, and apply the published formulas."}, "values": {"longitudinal_sound_speed_of_a_polycrystal_in_km/s": 3.02, "shear_sound_speed_of_a_polycrystal_in_km/s": 1.69, "Debye_mean_of_the_sound_speeds_in_km/s": 1.85, "highest_sound_speed_in_any_direction_in_km/s": 3.45, "lowest_sound_speed_in_any_direction_in_km/s": 1.4, "acoustic_impedance_of_a_polycrystal_in_MRayl": 8.1, "Debye_temperature_from_the_elastic_constants_in_K": 164, "least_lattice_thermal_conductivity_at_300_K_by_Cahill's_model_in_W/(m_K)": 0.31, "lattice_thermal_conductivity_at_300_K_by_Slack's_formula_in_W/(m_K)": 2.3}, "structure": {"cell": {"a": 6.699}, "sites": [["Rb", "4a", 0, 0, 0], ["Cl", "4b", 0.5, 0.5, 0.5]], "relaxed_in": "PBE", "starting_structure": "a measured one from the Crystallography Open Database"}, "notes_on_the_results": {"notes": ["Sound, from the elastic constants by the DFT code's PBE: in a polycrystal 3.02 km/s lengthwise and 1.69 in shear, from a bulk modulus of 14.2 GPa, a shear modulus of 7.7 GPa and a density of 2.67 g/cm³. Its acoustic impedance is 8.1 MRayl.", "The three waves' speeds in km/s are 3.45, 1.40 and 1.40 along a. Over all directions they range from 1.40 to 3.45.", "Debye temperature: 164 K, from a mean speed of 1.85 km/s, which is over the single crystal's directions and weights the slowest waves most.", "Cahill's model gives 0.31 W/(m K) at 300 K for the conductivity that its lattice would have as a glass, which is roughly the least that it could have.", "Slack's formula gives 2.3 W/(m K) at 300 K, for 2 atoms in the primitive cell and a Grüneisen parameter of 1.61, which is only guessed from Poisson's ratio, 0.27. No scattering of phonons was calculated."]}, "run_times": {"this_calculation": ["PBE relaxation in a fixed cell for the elastic constants, 2 runs (2 atoms, 6×6×6 k-mesh, 1 step): 1 to 2 s each on 4 vCPUs (Intel Xeon)."]}}